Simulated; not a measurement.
{"formula": "TiPt4Al3", "space_group": "Pmma", "property": "orbital make-up of the electronic states", "method": {"name": "r²SCAN, with Löwdin's projections of the states", "program": "our DFT code", "known_error": "In our tests on 61 crystals, our DFT code and VASP agreed within 0.05 eV on a centre and 1 point on a share nine times in ten, but another choice of orbitals often changes a share by 10 to 60% of itself, and typically moves a centre by 0.1 eV, or by 0.3 for an early metal's d and 0.7 for a metal's p."}, "notes": ["Our DFT code projects the states on free atoms' orbitals, made orthogonal by Löwdin's method, and our own script averages over energy, so counts and shares are approximate.", "A shell's centre is the mean energy of the middle 80% of its filled states, over all its element's atoms, and its marks are the means around their 10% and 90% points. Its count includes its share of the bonds, so a formally empty shell has one too.", "Energies are from the Fermi level, and states are counted down to −12 eV, or −17 for Ti 3d and Al 3p. A shell may have gaps between its marks, so its centre is a mean and needn't be a level. Weight in a distant band can pull a mark far out, and the centre too.", "Densities of states are of both spins, and are converged to about 5%, except beside narrow peaks and in dips. Those at the Fermi level are averaged over about 0.1 eV, so beside a steep edge they take in its tail.", "The rest of the states lies in shells that aren't named, such as most elements' outer s, or in no orbital, as between the atoms. Most metals' empty p shells aren't projected on, so their neighbours' counts and shares take in part of that weight.", "These states are calculated without spin–orbit coupling, which would split Pt 5d."], "values": {"filled_shells": {"Ti 3d": {"electrons_per_atom": 2.8, "centre_eV": -2.93, "lower_mark_eV": -6.4, "upper_mark_eV": -0.3}, "Pt 5d": {"electrons_per_atom": 9.0, "centre_eV": -4.53, "lower_mark_eV": -6.7, "upper_mark_eV": -2.4}, "Al 3p": {"electrons_per_atom": 2.3, "centre_eV": -4.99, "lower_mark_eV": -8.8, "upper_mark_eV": -1.1}}, "states_at_the_fermi_level_per_eV_per_atom": 0.42, "mean_states_per_eV_per_atom_in_ranges_from_the_fermi_level": {"−1.5 to 0 eV": 0.31, "−0.3 to 0 eV": 0.41, "0 to 0.3 eV": 0.46, "0 to 1.5 eV": 0.72}, "shares_at_the_fermi_level_percent": {"Pt 5d": 34, "Ti 3d": 32, "Al 3p": 21, "the rest": 12}, "states_at_the_fermi_level_per_eV_per_atom_of_its_element": {"Ti 3d": 1.08, "Pt 5d": 0.29, "Al 3p": 0.24}}, "structure": {"cell": {"a": 9.106, "b": 5.604, "c": 4.611}, "sites": [["Ti", "2a", 0, 0, 0], ["Pt", "4h", 0, 0.2512, 0.5], ["Pt", "4k", 0.25, 0.2495, 0.0905], ["Al", "2b", 0, 0.5, 0], ["Al", "2e", 0.25, 0, 0.5793], ["Al", "2f", 0.25, 0.5, 0.5892]], "relaxed_in": "r²SCAN", "starting_structure": "a calculated one from the Alexandria database"}, "ground_state": {"method": "r²SCAN", "program": "our DFT code", "energy_above_hull_meV_per_atom": 77, "magnetic_order": "none"}, "notes_on_the_results": {"notes": ["Within 1.5 eV of the Fermi level the density of states, per eV and atom and averaged over about 0.1 eV, is highest (1.26) at +1.20 eV. Within 1.5 eV of the Fermi level it is lowest (0.23) at −1.15 eV."]}, "run_times": {"this_property": ["Our DFT code, r²SCAN single point with density of states (16 atoms, 224 k-points, 1,344-point k-mesh for the density of states): 72 s on 16 vCPUs (Intel Xeon)."]}}